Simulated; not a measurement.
{"series": "Permittivity and gap: perovskite SrMO₃ with 1 Y for M and 1 F for O in 8 formula units, in the lowest arrangement found, stress-free", "what_changes": "M", "about": "These values are gathered from the members' own records, and the series may have further members that aren't given here. A pair of members is compared in the methods that have both. The methods disagree on it if two put it in opposite orders, each by more than any stated margin, and it's otherwise too close to tell if one is within that margin. Signs are counted likewise. A percentage is null where the mean size is within the margin. Agreement between methods doesn't show that they're right.", "quantities": [{"quantity": "1000 over the mean static permittivity", "methods_and_checks": [{"for": ["Hf", "Zr"], "about": "DFT in VASP at 0 K, in small ordered cells, from structures that the learned potential PET-MAD proposed. Each functional has its own relaxations. A ferroelectric cell's permittivity is that of one frozen domain. So a dopant or strain that makes it more polar can lower it here, and yet raise it at room temperature, by bringing the Curie point nearer. No such permittivity has a check against measurements. Of the checks against measurements that bear on such cells, r²SCAN+rVV10 passed 2 and missed 1, as the members' records say. It missed the check of changes with doping and alloying. A doped cell is one arrangement in one shape of cell, either of which can decide the sign of a change."}, {"for": ["Ti"], "about": "DFT in VASP at 0 K, in small ordered cells, from structures that the learned potential PET-MAD proposed. Each functional has its own relaxations. A ferroelectric cell's permittivity is that of one frozen domain. So a dopant or strain that makes it more polar can lower it here, and yet raise it at room temperature, by bringing the Curie point nearer. No such permittivity has a check against measurements. Of the checks against measurements that bear on such cells, r²SCAN+rVV10 passed 2 and missed 3, as the members' records say. It missed the check of changes with doping and alloying. A doped cell is one arrangement in one shape of cell, either of which can decide the sign of a change. Undoped SrTiO₃ is slightly ferroelectric here in r²SCAN+rVV10 and PBEsol, but not in the LDA, so a change that undoes this can raise its permittivity. The real crystal isn't polar even when cold, because of its ions' quantum motion, which is left out here."}], "members": [{"member": "Hf", "note": "By formal charges, its ions' shifts give a polarisation in µC/cm² of 1.3 in r²SCAN+rVV10, 1.3 in PBEsol and 1.3 in the LDA.", "r²SCAN+rVV10": 37.5, "PBEsol": 34.5, "LDA": 37.3}, {"member": "Ti", "note": "By formal charges, its ions' shifts give a polarisation in µC/cm² of 19.2 in r²SCAN+rVV10, 21.5 in PBEsol and 18.3 in the LDA. Its own record lists a doubt.", "r²SCAN+rVV10": 16.4, "PBEsol": 17.6, "LDA": 15.9}, {"member": "Zr", "note": "By formal charges, its ions' shifts give a polarisation in µC/cm² of 1.4 in r²SCAN+rVV10, 1.4 in PBEsol and 1.4 in the LDA. Its own record lists a doubt.", "r²SCAN+rVV10": 31.2, "PBEsol": 28.9, "LDA": 32.6}], "agreement": {"margin": 0.5, "all methods": {"on_each_member's_sign": {"agree": 3, "disagree": 0}, "on_each_pair's_order": {"agree": 3, "disagree": 0}}, "PBEsol against r²SCAN+rVV10": {"on_each_member's_sign": {"agree": 3, "disagree": 0}, "on_each_pair's_order": {"agree": 3, "disagree": 0}, "mean_difference": -1.37, "mean_absolute_difference_as_percent_of_the_mean_size": 7.6, "mean_absolute_difference_in_changes_between_members_as_percent_of_their_mean_size": 19.9}, "LDA against r²SCAN+rVV10": {"on_each_member's_sign": {"agree": 3, "disagree": 0}, "on_each_pair's_order": {"agree": 3, "disagree": 0}, "mean_difference": 0.233, "mean_absolute_difference_as_percent_of_the_mean_size": 2.5, "mean_absolute_difference_in_changes_between_members_as_percent_of_their_mean_size": 9.0}}}, {"quantity": "the permittivity between fields of ±1 MV/cm along the most polarisable axis", "methods_and_checks": [{"for": ["Hf", "Zr"], "about": "DFT in VASP at 0 K, in small ordered cells, from structures that the learned potential PET-MAD proposed. Each functional has its own relaxations. For such cells it has no check against measurements. A doped cell is one arrangement in one shape of cell, either of which can decide the sign of a change."}, {"for": ["Ti"], "about": "DFT in VASP at 0 K, in small ordered cells, from structures that the learned potential PET-MAD proposed. Each functional has its own relaxations. Of the checks against measurements that bear on such cells, r²SCAN+rVV10 passed none and missed 1, as the members' records say. A doped cell is one arrangement in one shape of cell, either of which can decide the sign of a change."}], "members": [{"member": "Hf", "r²SCAN+rVV10": 29.0, "PBEsol": 32.4, "LDA": 29.9}, {"member": "Ti", "note": "The field switches it in r²SCAN+rVV10. Its own record lists a doubt.", "r²SCAN+rVV10": 199.0, "PBEsol": 199.0, "LDA": 170.0}, {"member": "Zr", "note": "Its own record lists a doubt.", "r²SCAN+rVV10": 35.6, "PBEsol": 39.5, "LDA": 34.8}], "agreement": {"margin": 5.1, "all methods": {"on_each_member's_sign": {"agree": 3, "disagree": 0}, "on_each_pair's_order": {"agree": 2, "disagree": 0, "too_close_to_tell": 1}}, "PBEsol against r²SCAN+rVV10": {"on_each_member's_sign": {"agree": 3, "disagree": 0}, "on_each_pair's_order": {"agree": 3, "disagree": 0}, "mean_difference": 2.43, "mean_absolute_difference_as_percent_of_the_mean_size": 2.8, "mean_absolute_difference_in_changes_between_members_as_percent_of_their_mean_size": 2.3}, "LDA against r²SCAN+rVV10": {"on_each_member's_sign": {"agree": 3, "disagree": 0}, "on_each_pair's_order": {"agree": 2, "disagree": 0, "too_close_to_tell": 1}, "mean_difference": -9.63, "mean_absolute_difference_as_percent_of_the_mean_size": 11.6, "mean_absolute_difference_in_changes_between_members_as_percent_of_their_mean_size": 17.6}}}, {"quantity": "the gap, in eV", "methods_and_checks": ["DFT in VASP at 0 K, in small ordered cells, from structures that the learned potential PET-MAD proposed. Each functional has its own relaxations, but for the hybrids and any G₀W₀, which are on the r²SCAN+rVV10 structures. Of the checks against measurements that bear on such cells, HSE06 passed 1 and missed none, as the members' records say. A doped cell is one arrangement in one shape of cell, either of which can decide the sign of a change."], "members": [{"member": "Hf", "r²SCAN+rVV10": 4.56, "PBEsol": 3.97, "LDA": 3.92, "HSE06": 5.68, "dielectric-dependent hybrid": 6.27}, {"member": "Ti", "note": "Its own record lists a doubt.", "r²SCAN+rVV10": 2.64, "PBEsol": 2.31, "LDA": 2.2, "HSE06": 3.79, "dielectric-dependent hybrid": 3.95}, {"member": "Zr", "note": "Its own record lists a doubt.", "r²SCAN+rVV10": 4.12, "PBEsol": 3.56, "LDA": 3.55, "HSE06": 5.24, "dielectric-dependent hybrid": 5.73}], "agreement": {"margin": 0.02, "all methods": {"on_each_member's_sign": {"agree": 3, "disagree": 0}, "on_each_pair's_order": {"agree": 3, "disagree": 0}}, "PBEsol against r²SCAN+rVV10": {"on_each_member's_sign": {"agree": 3, "disagree": 0}, "on_each_pair's_order": {"agree": 3, "disagree": 0}, "mean_difference": -0.493, "mean_absolute_difference_as_percent_of_the_mean_size": 13.1, "mean_absolute_difference_in_changes_between_members_as_percent_of_their_mean_size": 13.5}, "LDA against r²SCAN+rVV10": {"on_each_member's_sign": {"agree": 3, "disagree": 0}, "on_each_pair's_order": {"agree": 3, "disagree": 0}, "mean_difference": -0.55, "mean_absolute_difference_as_percent_of_the_mean_size": 14.6, "mean_absolute_difference_in_changes_between_members_as_percent_of_their_mean_size": 10.4}, "HSE06 against r²SCAN+rVV10": {"on_each_member's_sign": {"agree": 3, "disagree": 0}, "on_each_pair's_order": {"agree": 3, "disagree": 0}, "mean_difference": 1.13, "mean_absolute_difference_as_percent_of_the_mean_size": 29.9, "mean_absolute_difference_in_changes_between_members_as_percent_of_their_mean_size": 1.6}, "dielectric-dependent hybrid against r²SCAN+rVV10": {"on_each_member's_sign": {"agree": 3, "disagree": 0}, "on_each_pair's_order": {"agree": 3, "disagree": 0}, "mean_difference": 1.54, "mean_absolute_difference_as_percent_of_the_mean_size": 40.9, "mean_absolute_difference_in_changes_between_members_as_percent_of_their_mean_size": 20.8}}}]}